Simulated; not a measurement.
{"formula": "TaW3", "space_group": "Fm-3m", "property": "lattice thermal conductivity", "of": {"temperature_K": 600}, "method": {"name": "the phonons' Boltzmann equation with three-phonon, four-phonon and isotope scattering but none by electrons, and wave-like tunnelling between branches, on forces from r²SCAN", "program": "The DFT code, phono3py 4.13 and FourPhonon 1.3, with our own scripts for the force constants", "known_error": "In our test on six metals, against the lattice's part in published calculations that have the electrons' scattering, three came within 15% and three were about 2 to 4 times too high, and four carbides and nitrides that we checked for their high values were 4 to 9 times too high."}, "notes": ["The conductivity is the ordered model's. Scattering by disorder is left out, so the disordered alloy's may be several times lower, above all where it mixes unlike masses.", "The conductivity is a mean over directions, for the perfect lattice as it is at 0 K, whether or not that survives to this temperature.", "The force constants were fitted to the forces in 72 randomly displaced supercells, without the long-range forces of Born charges, which need a gap.", "In r²SCAN the crystal has no gap, or one of under 0.1 eV. Heat that electrons carry, which is most of a good metal's, is left out, and so is their scattering of phonons. In our test, InAs, InSb and black phosphorus, whose calculated gaps are under 0.1 eV, came within 13% of their measured conductivities. Cu, TiC and θ-TaN came within 15% of the lattice's part in published calculations that have that scattering, but W was 4 times as high. Al was about 2 to 3.5 times as high as published even without it. TiN, HfN, TaC and NbC, which were checked for their high values, were 4 to 9 times as high as published lattice parts.", "The strongest bonds set the cubic forces' share, which says little of a loosely held atom.", "The carriers' medians are weighted by the heat that each mode carries, and that of the free path needn't be the product of the other two. These medians follow whichever modes still carry the heat, so more scattering can raise them.", "Branches are counted from the lowest at each wavevector.", "The phonons' mesh has 3,375 wavevectors, and a listed mode's share of the heat is that of all its equivalent wavevectors together. The modes nearest Γ also stand for the longer waves that the mesh misses, so their shares, and those of the lowest frequencies, depend on the mesh. The four-phonon rates are sampled at random, so the lifetime and share of a mode that is scattered mostly that way can be far off.", "The grains' walls are taken to scatter every phonon.", "The heat capacity and the diffusivity too are the vibrations' alone.", "The supercells' electrons are smeared by 0.2 eV, which weakens any anomaly that comes from the Fermi surface.", "Wavevectors q are in the reciprocal axes of the conventional cell.", "The values leave out spin–orbit coupling."], "caution": "Some of these results are doubtful; see the notes after them.", "values": {"conductivity_W_per_m_K": 62, "isotopically_pure_conductivity_W_per_m_K": 68, "conductivity_in_100_nm_grains_W_per_m_K": 34, "lattice_thermal_diffusivity_mm2_per_s": 25, "isochoric_heat_capacity_MJ_per_m3_K": 2.51, "heat_carriers": {"median_free_path_nm": 75, "median_speed_km_per_s": 2.5, "median_lifetime_ps": 27, "percent_of_heat_capacity_that_carries_half_the_heat": 11}, "frequency_below_which_heat_is_carried_cm-1": {"50%": 125, "90%": 172}, "percent_of_heat_by_frequency_cm-1": {"0 to 40": 7, "40 to 60": 3, "60 to 80": 7, "80 to 100": 11, "100 to 120": 17, "120 to 140": 17, "140 to 160": 17, "160 to 180": 15, "over 180": 5}, "percent_of_heat_by_branch": {"1": 20, "2": 19, "3": 26, "4": 8, "5": 4, "6": 6, "7 to 12": 17}, "modes_that_carry_the_most_heat": [{"branch": 3, "at": "q = (1/15, 1/15, 1/15)", "equivalent_wavevectors": 8, "frequency_cm-1": 29, "speed_km_per_s": 4.7, "lifetime_ps": 220, "percent_of_heat": 2.1}, {"branch": 3, "at": "q = (2/15, 0, 0)", "equivalent_wavevectors": 6, "frequency_cm-1": 35, "speed_km_per_s": 5.0, "lifetime_ps": 150, "percent_of_heat": 1.1}, {"branch": 3, "at": "q = (7/15, 1/5, 1/15)", "equivalent_wavevectors": 48, "frequency_cm-1": 126, "speed_km_per_s": 4.2, "lifetime_ps": 31, "percent_of_heat": 1.1}, {"branch": 3, "at": "q = (1/3, 1/5, 1/15)", "equivalent_wavevectors": 48, "frequency_cm-1": 98, "speed_km_per_s": 4.4, "lifetime_ps": 26, "percent_of_heat": 1.0}, {"branch": 3, "at": "q = (2/5, 4/15, 2/15)", "equivalent_wavevectors": 48, "frequency_cm-1": 120, "speed_km_per_s": 4.1, "lifetime_ps": 25, "percent_of_heat": 0.9}, {"branch": 3, "at": "q = (7/15, 1/3, 1/15)", "equivalent_wavevectors": 48, "frequency_cm-1": 136, "speed_km_per_s": 3.9, "lifetime_ps": 28, "percent_of_heat": 0.9}, {"branch": 3, "at": "q = (8/15, 4/15, 2/15)", "equivalent_wavevectors": 48, "frequency_cm-1": 144, "speed_km_per_s": 3.7, "lifetime_ps": 25, "percent_of_heat": 0.8}, {"branch": 3, "at": "q = (7/15, 1/15, 1/15)", "equivalent_wavevectors": 24, "frequency_cm-1": 121, "speed_km_per_s": 4.4, "lifetime_ps": 35, "percent_of_heat": 0.7}], "heat_capacity_weighted_anharmonic_linewidth_percent_of_frequency": 0.17, "cubic_forces_at_classical_thermal_displacements_percent_of_harmonic": 10, "four_phonon_percent_of_heat_carrying_phonons_scattering": 19, "tunnelling_percent_of_conductivity": 0}, "structure": {"cell": {"a": 6.39}, "sites": [["Ta", "4a", 0, 0, 0], ["W", "4b", 0.5, 0.5, 0.5], ["W", "8c", 0.25, 0.25, 0.25]], "relaxed_in": "r²SCAN", "starting_structure": "an ordered model of a disordered alloy, made by putting other elements into a structure from the Materials Project or the Crystallography Open Database and relaxing it with the learned potential PET-OMat"}, "ground_state": {"method": "r²SCAN", "program": "dft", "energy_above_hull_meV_per_atom": 6, "magnetic_order": "none"}, "notes_on_the_results": {"notes": ["Its phonons live so long that scattering by electrons, which is left out, may well dominate. So the conductivity may be several times too high, and fall too fast with temperature.", "The conductivity would be 45% higher without four-phonon scattering, and 18% lower in the relaxation-time approximation. The rise without four-phonon scattering is more than those collisions' share suggests, partly since it rests on modes with little other scattering, which are sampled coarsely.", "Our own correction for the longest sound waves, which phono3py's mesh samples poorly, gives 2% of the conductivity.", "A separate calculation of its harmonic spectrum, by frozen waves, found no imaginary mode at its own wavevectors."]}, "run_times": {"this_property": ["Drawing of randomly displaced supercells: 1 s on 4 vCPUs (AMD EPYC).", "r²SCAN single point, 70 runs: from 10 s (20 atoms, 72 k-points) to 77 s (32 atoms, 96 k-points) on 16 vCPUs, summing to 27 min.", "r²SCAN single point, 6 runs (16 atoms): from 29 s (4×4×4 k-mesh) to 33 s (72 k-points) on 4 vCPUs (AMD EPYC), summing to 3.0 min.", "phono3py and FourPhonon, phonon Boltzmann transport with three-phonon scattering and randomly sampled four-phonon processes, after a fit of force constants to given forces (4 atoms, 3,375 three-phonon q-points): 1.7 min on 16 vCPUs (AMD EPYC).", "Together these used 8.0 vCPU-hours."]}}